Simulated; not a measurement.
{"formula": "Sr2Nb5O9", "space_group": "P4/mmm", "property": "core-level shift in X-ray photoemission", "of": {"line": "Nb 3d", "reference": "niobium, in space group 229"}, "method": {"name": "r²SCAN without spin–orbit coupling, with a core electron lifted to the Fermi level on one atom in a supercell of 64 atoms, and the valence electrons relaxed (ΔSCF). Our own script subtracts the reference crystal's result", "program": "VASP 6.6.1", "known_error": "In our tests on 43 lines of metals it missed the measured shifts by 0.3 eV on average, and Pd's and Pt's in intermetallics were about 0.6 too high."}, "notes": ["The sites of Nb are numbered as the structure lists them, and a value without a site is the mean over its atoms.", "A positive shift is a higher binding energy than the reference's. The initial-state part is from the level's depth in the ground state, and the screening part is positive where the hole is screened less well than in the reference. Satellites, vibrations and surfaces are left out.", "The level's depth is from the crystal's own cell, and the screening part from two runs of the supercell with the same settings, with the hole and without. There the hole's atom is a species of its own, and the others may have softer PAW files.", "The reference was calculated at its measured structure."], "structure": {"cell": {"a": 4.15, "c": 12.038}, "sites": [["Sr", "2g", 0, 0, 0.1697], ["Nb", "1c", 0.5, 0.5, 0], ["Nb", "2e", 0, 0.5, 0.5], ["Nb", "2h", 0.5, 0.5, 0.3353], ["O", "1b", 0, 0, 0.5], ["O", "2f", 0, 0.5, 0], ["O", "2h", 0.5, 0.5, 0.1612], ["O", "4i", 0, 0.5, 0.3226]], "relaxed_in": "r²SCAN", "starting_structure": "a measured one from the Crystallography Open Database"}, "values": {"binding_energy_from_the_fermi_level_eV": 204.37, "binding_energy_shift_eV": 2.07, "initial_state_part_eV": 2.08, "screening_part_eV": -0.01, "binding_energy_from_the_fermi_level_by_site_eV": {"Nb1": 205.47, "Nb2": 203.96, "Nb3": 204.23}, "binding_energy_shift_by_site_eV": {"Nb1": 3.17, "Nb2": 1.66, "Nb3": 1.93}, "initial_state_part_by_site_eV": {"Nb1": 3.43, "Nb2": 1.48, "Nb3": 2.01}, "screening_part_by_site_eV": {"Nb1": -0.26, "Nb2": 0.18, "Nb3": -0.09}, "counted_from": "the Fermi level", "reference_counted_from": "the Fermi level"}, "ground_state": {"method": "r²SCAN", "program": "our DFT code", "energy_above_hull_meV_per_atom": 17, "magnetic_order": "none"}, "run_times": {"this_property": ["VASP, r²SCAN ground state with its core levels, 2 runs: 19 s (1 atom, 23×23×23 k-mesh) and 2.3 min (16 atoms, 432 k-points) on 16 vCPUs.", "VASP, r²SCAN ΔSCF core-level binding energy from a ground state and a core-hole run, 4 runs: from 7.2 min (27 atoms, 4×4×4 k-mesh) to 17 min (64 atoms, 36 k-points) on 16 vCPUs (AMD EPYC), summing to 54 min.", "Together these used 15 vCPU-hours.", "Its runs, timed or not, include those on its reference."]}}